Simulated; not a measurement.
{"formula": "Ba5Tm8Zn4O21", "space_group": "I4/m", "property": "band gap under pressure", "method": {"name": "r²SCAN, from cells of slightly less and more volume with the shape and atoms relaxed, at 0 K", "program": "our DFT code", "known_error": "In our tests of r²SCAN on nine mostly stiff crystals without moments, the gap's dE/d ln V was on average 1.0 eV from the measured one and its dE/dP 7 meV per GPa, though a soft crystal's error per GPa can be many times that; none of those tests used our PAW files with 4f in the core."}, "notes": ["With 4f held in the core, the band edges are those of the other electrons, and the real crystal may have a 4f level between them.", "The remaining notes are on the crystal's structure and ground state.", "Tm is calculated as trivalent, with its 4f electrons held in the core, so their moment and levels are left out. Its PAW file is pslibrary's, regenerated with an added f projector that was set by agreement with VASP.", "Tm's empty 4f level may really lie below the conduction band, and narrow the gap.", "The gap in r²SCAN is usually too narrow, unless a real 4f level lies inside it."], "caution": "Some of these results are doubtful; see the notes after them.", "values": {"gap_slope_with_pressure_meV_per_GPa": -0.2, "gap_slope_with_log_volume_eV": 0.02, "least_direct_gap_slope_with_log_volume_eV": -0.12, "hydrostatic_bulk_modulus_GPa": 138}, "structure": {"cell": {"a": 13.587, "c": 5.64}, "sites": [["Ba", "2a", 0, 0, 0], ["Ba", "8h", 0.1402, 0.4637, 0], ["Tm", "8h", 0.1683, 0.7524, 0], ["Tm", "8h", 0.3579, 0.5881, 0], ["Zn", "8h", 0.0404, 0.2492, 0], ["O", "2b", 0, 0, 0.5], ["O", "8h", 0.0395, 0.6301, 0], ["O", "16i", 0.0486, 0.8228, 0.2508], ["O", "16i", 0.1484, 0.2569, 0.2489]], "relaxed_in": "r²SCAN", "starting_structure": "a measured one from the Crystallography Open Database"}, "ground_state": {"method": "r²SCAN", "program": "our DFT code", "energy_above_hull_meV_per_atom": 0, "band_gap_eV": 3.93, "magnetic_order_without_4f_moments": "none"}, "notes_on_the_results": {"notes": ["With 2% less and more volume (steps of 0.02 in ln V), and the shape and atoms relaxed, the pressure changes by +2.90 and −2.64 GPa, which is a bulk modulus of 138 GPa. Each 1% of volume changes a by 0.36% and c by 0.28%.", "The r²SCAN gap changes by −2 meV when squeezed and by −1 meV when stretched, so dE/d ln V is 0.02 eV and dE/dP is −0.2 meV per GPa. The two sides differ, so that slope is rough.", "The least direct gap changes by +1 meV when squeezed and by −3 meV when stretched, so its dE/d ln V is −0.12 eV and its dE/dP is 0.9 meV per GPa. The two sides differ, so that slope is rough.", "A slope of under 1 eV in the volume is within the method's error, so even its sign is unsure."]}, "run_times": {"this_property": ["Our DFT code, r²SCAN relaxation in a fixed cell, 5 runs (38 atoms, 81 k-points): from 18 s (1 step) to 40 s (5 steps) on 16 vCPUs (AMD EPYC), summing to 2.2 min.", "Our DFT code, r²SCAN single point with band energies, 3 runs (38 atoms, 24 k-points, bands at 36 k-points): 24 to 30 s each on 16 vCPUs (AMD EPYC), summing to 79 s.", "Together these used 57 vCPU-minutes."]}}